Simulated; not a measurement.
{"formula": "BiInS2", "space_group": "R3m", "property": "one free layer's structure and bands, and the energy to peel it off the crystal", "method": {"name": "r²SCAN+rVV10", "program": "dft", "known_error": "In our tests its exfoliation energies lay within the wide scatter of measurements for three crystals and 35% under the one measurement for a fourth, the gaps of 11 monolayers were on average a fifth narrower than tunnelling spectra give on a substrate (which itself narrows them), and the ionisation energies of three dichalcogenides were within 0.15 eV of the usual values on a substrate, so that with the narrow gaps their affinities came out 0.4 to 0.6 eV too large, while wide-gap BN's ionisation energy was 1.5 eV too small."}, "notes": ["A layer's two faces differ, and the crystal's layers all point one way, so the free layer's energy includes that of the field across it, which the crystal lacks.", "Here k is in the reciprocal vectors of the layer's cell.", "The layer is polar, so its ionisation energies and affinities are for its lower face and then its upper one, by the heights in its structure.", "The layer's values leave out spin–orbit coupling, which can narrow a gap by up to about 1 eV, and move its edges, where they have Bi states.", "The layer was relaxed with about 14 Å of vacuum between its images, keeping its symmetry, and wasn't tested for distortions or unstable vibrations. Its cell is converged to about 0.3% by its stress, with any steps made between relaxations in fixed cells.", "The space group and the ground state are the bulk crystal's, as are the sizes of the errors in the later notes, though their warnings about the method hold for the layer too.", "The remaining notes are on the crystal's structure and ground state.", "The ground state's two gaps alone don't show whether spin–orbit coupling has inverted the bands.", "Without spin–orbit coupling, the gap in r²SCAN+rVV10 of a compound of Pb, Bi or Po can be far wider than the real one, as it is in PbTe and Bi₂Te₃.", "With spin–orbit coupling a gap in r²SCAN+rVV10 is usually too narrow, unless the bands are inverted, so it needn't be nearer the real one than the gap without."], "caution": "Some of these results are doubtful; see the notes after them.", "structure": {"free_layer": {"layer_group_in_its_standard_setting": "p3m1", "cell": {"a": 3.962, "b": 3.962, "gamma": 120.0}, "columns": ["element", "x", "y", "height_Å"], "atoms": [["Bi", 0.0, 0.0, 1.075], ["In", 0.3333, 0.6667, -2.522], ["S", 0.6667, 0.3333, -0.843], ["S", 0.3333, 0.6667, 2.522]], "relaxed_in": "r²SCAN+rVV10"}, "bulk_crystal": {"cell": {"a": 4.005, "c": 23.126}, "sites": [["Bi", "3a", 0, 0, 0], ["In", "3a", 0, 0, 0.1786], ["S", "3a", 0, 0, 0.3982], ["S", "3a", 0, 0, 0.5892]], "relaxed_in": "r²SCAN+rVV10", "starting_structure": "a calculated one from the Alexandria database"}}, "values": {"exfoliation_energy_meV_per_Å2": 23.1, "exfoliation_energy_meV_per_atom": 80, "exfoliation_energy_without_relaxing_the_layer_meV_per_Å2": 28.2, "exfoliation_energy_from_a_better_stacking_meV_per_Å2": 24.8, "layer_band_gap_eV": 1.75, "layer_gap_is_direct": false, "layer_least_direct_gap_eV": 1.93, "layer_valence_top_at": "a point near k = (0.44, 0.11)", "layer_conduction_bottom_at": "Γ", "layer_ionisation_energy_eV": [5.48, 6.4], "layer_electron_affinity_eV": [3.73, 4.64], "layer_step_in_vacuum_level_eV": 0.92, "layer_magnetic_order": "none", "layer_thickness_between_outermost_nuclei_Å": 5.04, "layer_strain_when_freed_percent": -1.1, "layer_spacing_in_the_crystal_Å": 7.71, "shortest_contact_between_layers_Å": 3.5}, "ground_state": {"method": "r²SCAN+rVV10", "program": "dft", "energy_above_hull_meV_per_atom": 181, "magnetic_order": "none"}, "notes_on_the_results": {"notes": ["By an estimate from runs of rigid layers, the crystal would gain 1.7 meV/Å² by sliding its layers to another stacking.", "Where the edges lie is less sure than the gap, since other valleys may come close.", "The layer's gap in HSE06 isn't given, since that is set up only for a layer with a gap of its own whose two faces' vacuum levels differ by under 0.5 eV.", "In the DFT code's r²SCAN+rVV10, with no dipole correction, the layer's gap is 1.19 eV with spin–orbit coupling and 1.75 eV without. Without the dipole correction, the field of the layer's images can move both these results, so neither can be set against the 1.75 eV that it has with that correction.", "The gap with spin–orbit coupling isn't given as a value, since its run lacks a dipole correction.", "The shortest contact between the crystal's layers is In–S, which may be partly a chemical bond, unlike those in the van der Waals crystals of our tests.", "The remaining notes are on the crystal's structure and ground state.", "Another structure of this formula, one from Alexandria in space group P2_1/m, lies 151 meV per atom below the crystal."]}, "run_times": {"this_property": ["r²SCAN+rVV10 single point, 8 runs (4 atoms): from 4 s (36 k-points, cell with vacuum) to 9 s (320 k-points) on 4 vCPUs (AMD EPYC), summing to 53 s.", "r²SCAN+rVV10 relaxation in a fixed cell, 3 runs (4 atoms, 64 k-points, cell with vacuum): from 6 s (5 steps) to 7 s (6 steps) on 4 vCPUs (AMD EPYC), summing to 20 s.", "r²SCAN+rVV10 single point with band energies, 4 runs (4 atoms, 36 k-points, cell with vacuum): from 9 s (bands at 55 k-points) to 25 s (bands at 101 k-points) on 4 vCPUs (AMD EPYC), summing to 56 s.", "r²SCAN+rVV10+SOC single point with band energies (4 atoms, 25 k-points, bands at 11 k-points, cell with vacuum): 13 s on 4 vCPUs (AMD EPYC).", "r²SCAN+rVV10+SOC single point with band energies (4 atoms, 25 k-points, with a search for the band edges over many further k-points, cell with vacuum): 6 s on 16 vCPUs (AMD EPYC).", "Together these used 11 vCPU-minutes."]}}